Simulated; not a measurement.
{"formula": "Sr2TmNbO6", "space_group": "Imm2", "property": "lattice thermal conductivity", "of": {"temperature_K": 300}, "method": {"name": "harmonic phonons by finite displacements in r²SCAN", "program": "Our DFT code for the forces and phonopy 4.13 for the interpolation, with our own scripts for the force constants and sums", "known_error": "In our tests of r²SCAN, 11 of 136 crystals with a measured structure had an imaginary mode, and in 7 crystals whose lowest mode was at 20i to 73i cm⁻¹, VASP's lay within 9 cm⁻¹ of it."}, "notes": ["Our tests of these vibrations against measurement had no crystal with a partly filled 4f shell in the core.", "The remaining notes are on the crystal's structure and ground state.", "Tm is calculated as trivalent, with its 4f electrons held in the core, so their moment and levels are left out. Its PAW file is pslibrary's, regenerated with an added f projector that was set by agreement with VASP.", "Tm's empty 4f level may really lie below the conduction band, and narrow the gap.", "The gap in r²SCAN is usually too narrow, unless a real 4f level lies inside it."], "caution": "Some of these results are doubtful; see the notes after them.", "values": {"conductivity_W_per_m_K": null}, "structure": {"cell": {"a": 5.847, "b": 8.267, "c": 5.883}, "sites": [["Sr", "4d", 0, 0.2506, 0], ["Tm", "2a", 0, 0, 0.4759], ["Nb", "2b", 0, 0.5, 0.4731], ["O", "4c", 0.2538, 0, 0.1974], ["O", "4c", 0.2684, 0, 0.7201], ["O", "4d", 0, 0.2611, 0.4546]], "relaxed_in": "r²SCAN", "starting_structure": "a calculated one from the Materials Project"}, "ground_state": {"method": "r²SCAN", "program": "our DFT code", "energy_above_hull_meV_per_atom": 53, "magnetic_order_without_4f_moments": "none"}, "notes_on_the_results": {"notes": ["No conductivity was calculated, since the Boltzmann equation needs every phonon to be real.", "There are imaginary modes at 5 of the 5 wavevectors that were calculated. The lowest calculated mode is 169i cm⁻¹ at Γ. It has 100% of its kinetic energy on O. O moves furthest. So the crystal would distort at 0 K, unless zero-point motion prevents it. Heat can make such a structure stable, which harmonic phonons can't show.", "The remaining notes are on the crystal's structure and ground state.", "The crystal's relaxation began in space group Pnn2 with 20 atoms in the primitive cell, and ended within 0.03 Å of the higher symmetry of space group Imm2.", "The crystal lies 53 meV per atom above another structure of this formula, one built by analogy with a form of Sr₂LuNbO₆, in space group P2_1/c."]}, "run_times": {"this_property": ["Our DFT code, r²SCAN single point, 82 runs: from 10 s (10 atoms, 4×4×4 k-mesh) to 21 s (20 atoms, 32 k-points) on 4 vCPUs (AMD EPYC), summing to 23 min.", "Our DFT code, r²SCAN DFPT permittivity and Born charges with their ground state (10 atoms, 4×4×4 k-mesh, 4×4×4 k-mesh for the field's response in a reduced basis, 8×8×8 k-mesh for the sum of the electric susceptibility): 61 s on 16 vCPUs (AMD EPYC).", "phonopy, phonon spectrum and thermal properties from given force constants (10 atoms): 2 s on 4 vCPUs (AMD EPYC).", "phonopy, phonon density of states from given force constants (10 atoms): 2 s on 4 vCPUs (AMD EPYC).", "Together these used 1.8 vCPU-hours."]}}